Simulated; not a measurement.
{"formula": "Sr2InO3F", "space_group": "P4/nmm", "property": "orbital make-up of the electronic states", "method": {"name": "r²SCAN, with Löwdin's projections of the states", "program": "our DFT code", "known_error": "In our tests on 61 crystals, our DFT code and VASP agreed within 0.05 eV on a centre and 1 point on a share nine times in ten, but another choice of orbitals often changes a share by 10 to 60% of itself, and typically moves a centre by 0.1 eV, or by 0.3 for an early metal's d and 0.7 for a metal's p."}, "notes": ["Our DFT code projects the states on free atoms' orbitals, made orthogonal by Löwdin's method, and our own script averages over energy, so counts and shares are approximate.", "A shell's centre is the mean energy of the middle 80% of its filled states, over all its element's atoms, and its marks are the means around their 10% and 90% points. Its count includes its share of the bonds, so a formally empty shell has one too.", "What a shell has below the lowest energy that is counted, as in the 2s bands of N, O and F, is left out, so its count can be short.", "Energies are from the valence-band top, and states are counted down to −12 eV, or −17 for In 5s. A shell may have gaps between its marks, so its centre is a mean and needn't be a level. Weight in a distant band can pull a mark far out, and the centre too.", "The shares of the highest filled and the lowest empty state are means over any states that are degenerate with them. Those within 0.3 eV can differ, since a flatter band nearby can outweigh that state.", "The empty d shell of Sr is projected on for the shares, and not for the counts.", "The d shell of Sr is wide enough to take in part of the neighbours' states, so its weight in the filled states can be too high.", "These states are calculated without spin–orbit coupling, which would split In 5p.", "The remaining notes are on the crystal's structure and ground state.", "The gap in r²SCAN is typically 20 to 30% too narrow, by our tests."], "caution": "Some of these results are doubtful; see the notes after them.", "structure": {"origin_choice": 2, "cell": {"a": 4.101, "c": 13.103}, "sites": [["Sr", "2c", 0.25, 0.25, 0.1023], ["Sr", "2c", 0.25, 0.25, 0.3793], ["In", "2c", 0.25, 0.25, 0.7628], ["O", "2c", 0.25, 0.25, 0.9227], ["O", "4f", 0.75, 0.25, 0.2647], ["F", "2c", 0.25, 0.25, 0.5653]], "relaxed_in": "r²SCAN", "starting_structure": "a calculated one from the Open Quantum Materials Database"}, "values": {"filled_shells": {"In 5s": {"electrons_per_atom": 0.5, "centre_eV": -5.32, "lower_mark_eV": -8.0, "upper_mark_eV": -3.6}, "In 5p": {"electrons_per_atom": 0.7, "centre_eV": -3.24, "lower_mark_eV": -4.8, "upper_mark_eV": -1.7}, "O 2p": {"electrons_per_atom": 5.2, "centre_eV": -1.85, "lower_mark_eV": -3.9, "upper_mark_eV": -0.9}, "F 2p": {"electrons_per_atom": 5.8, "centre_eV": -4.23, "lower_mark_eV": -4.7, "upper_mark_eV": -3.7}}, "shares_within_0.3_eV_of_the_valence_band_top_percent": {"O 2p": 91, "In 5p": 1, "the rest": 8}, "shares_within_0.3_eV_of_the_conduction_band_bottom_percent": {"In 5s": 18, "O 2p": 6, "Sr 4d": 2, "F 2p": 1, "In 5p": 1, "the rest": 71}, "shares_of_the_highest_filled_state_percent": {"O 2p": 92, "the rest": 8}, "shares_of_the_lowest_empty_state_percent": {"In 5s": 17, "O 2p": 4, "Sr 4d": 1, "F 2p": 1, "In 5p": 1, "the rest": 76}}, "ground_state": {"method": "r²SCAN", "program": "our DFT code", "energy_above_hull_meV_per_atom": 76, "magnetic_order": "none"}, "notes_on_the_results": {"notes": ["The rest of the states lies in shells that aren't named, such as most elements' outer s, or in no orbital, as between the atoms. At the conduction-band bottom it is so large that the named shells are a poor description. Most metals' empty p shells aren't projected on, so their neighbours' counts and shares take in part of that weight."]}, "run_times": {"this_property": ["Our DFT code, r²SCAN single point with density of states, 2 runs (14 atoms, 108 k-points, 980-point k-mesh for the density of states): 15 to 16 s each on 16 vCPUs (AMD EPYC).", "Of these, the runs added for the analysis of the shells (methods run: r²SCAN) used 4.0 vCPU-minutes.", "Of these, the runs added for the analysis of the band edges (methods run: r²SCAN) used 4.3 vCPU-minutes.", "A calculation may also rest on runs that weren't added for it."]}}